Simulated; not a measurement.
{"formula": "MnAsO2", "space_group": "P-1", "property": "relaxed structure and formation energy", "method": {"name": "r²SCAN+U (U = 1.7 eV on Mn)", "program": "dft", "known_error": "On oxides and halides with a U in our tests, it missed measured formation enthalpies by 0.03 eV per atom and volumes by 1% on average. Its competing phases and elements may have used any of our builds. Put on one zero, their energies agreed within 0.13 meV per atom in nine of ten, but about one magnetic run in fifty ended in another state."}, "notes": ["A learned potential took the relaxation's first steps, and DFT finished it. No distortion of lower symmetry was looked for, except any that an order of spins or orbitals brings, so the crystal may be unstable against one.", "The hull is built from a list of measured and predicted phases of these elements, in the same method. Most of those were relaxed by a learned potential and then loosely by DFT, which in a few left the potential's cell as it was.", "The energies of the metals with a U, and of O₂, F₂ and Cl₂, each have a shift that is fitted to measured formation enthalpies.", "The states at the Fermi level are averaged over about 0.1 eV.", "The crystal's structure is within 0.1 Å of space group C2/m.", "The formation energy is relative to Mn's fitted energy, black As (not its usual form) and O₂'s fitted energy.", "r²SCAN+U can choose the wrong magnetic order, or give one to a crystal that really has none.", "With a U, an order of the d orbitals can distort a crystal far more than it really does."], "caution": "Some of these results are doubtful; see the notes after them.", "values": {"formation_energy_eV_per_atom": -1.35, "energy_above_hull_meV_per_atom": 245, "band_gap_eV": 0.0, "states_at_fermi_level_per_eV_per_atom": 0.28, "unenhanced_sommerfeld_coefficient_mJ_per_K2_per_mol_of_atoms": 0.67, "density_g_per_cm3": 5.38, "volume_Å3_per_atom": 12.5, "magnetic_order": "antiferromagnetic", "kind_of_order_is_decided_in_this_method": false, "net_moment_μB_per_formula_unit": 0.0, "dimensions_of_bonding": 3, "is_polar": false, "nearest_neighbours_Å": {"Mn–O": 1.94, "As–O": 2.07}, "neighbours": {"Mn": "6 O (2 at 1.94, 2 at 1.96 and 2 at 2.25 Å) [MnO₆ octahedron, uneven bonds, angles 84 to 96°]", "As": "2 O at 2.07 Å (180° apart)", "O": "3 Mn (1 at 1.94, 1 at 1.96 and 1 at 2.25 Å) and 1 As at 2.07 Å"}, "shortest_distances_of_other_pairs_Å": {"Mn–Mn": 2.89}, "lowest_mixture_of_other_formulas": [{"formula": "Mn3O4", "space_group": "I4_1/amd", "share_of_atoms": 0.438, "formation_energy_eV_per_atom": -2.061}, {"formula": "MnAs2O4", "space_group": "C2", "share_of_atoms": 0.438, "formation_energy_eV_per_atom": -1.586, "structure_is_from": "our own calculations"}, {"formula": "As", "share_of_atoms": 0.125}], "energy_above_that_mixture_meV_per_atom": 245}, "structure": {"cell": {"a": 2.889, "b": 3.105, "c": 6.445, "alpha": 101.68, "beta": 90.22, "gamma": 117.28}, "sites": [["Mn", "1a", 0, 0, 0], ["As", "1f", 0.5, 0, 0.5], ["O", "2i", 0.4045, 0.8104, 0.1693]], "relaxed_in": "r²SCAN+U (U = 1.7 eV on Mn)", "before_relaxation": {"source": "a calculated one from the Alexandria database", "space_group": "R-3m", "cell": {"a": 3.06, "c": 18.599}, "sites": [["Mn", "3a", 0, 0, 0], ["As", "3b", 0, 0, 0.5], ["O", "6c", 0, 0, 0.3943]]}}, "notes_on_the_results": {"notes": ["The crystal's relaxation began in space group R-3m with 4 atoms in the primitive cell, and didn't keep that symmetry.", "Through its 6 O, Mn shares edges with 6 Mn. That count leaves out As.", "No other structure of this formula was found to lie lower.", "The starting structure's symmetry leaves electrons in a partly filled degenerate level, so strains that split it were tried too, and led to this state.", "Occupations of the d shells' natural orbitals, out of 1 for each spin, with U = 1.7 eV on Mn: Mn, majority 1.00 × 2, 0.99, 0.98, 0.54 and minority 0.23, 0.14, 0.08, 0.06 × 2.", "The electrons with a U may settle in several states, and this is the lowest that a search found in this cell. The orbitals with a U have less symmetry than the starting structure, and the atoms were free to follow.", "The crystal comes out as a metal with its U, which suits insulators: a U favours moments, and an order of charges or orbitals that would open a gap can be missed."]}, "run_times": {"relaxation_and_ground_state": ["The learned potential PET-OMat, first guess at the structure, which DFT may not use (4 atoms): 8 s on 4 vCPUs (AMD EPYC).", "r²SCAN+U single point, 37 runs (spin-polarised): from 3 s (4 atoms, 256 k-points) to 23 s (8 atoms, 200 k-points, light settings) on 4 vCPUs, summing to 6.5 min.", "r²SCAN+U single point, 16 runs (spin-polarised): from 5 s (8 atoms, 200 k-points, light settings) to 93 s (16 atoms, 1,176 k-points) on 16 vCPUs (AMD EPYC), summing to 5.6 min.", "r²SCAN+U search for the lowest filling of the orbitals, 3 runs (spin-polarised, light settings): from 5 s (8 atoms, 30 k-points) to 11 s (4 atoms, 50 k-points) on 4 vCPUs, summing to 22 s.", "r²SCAN+U relaxation (4 atoms, 722 k-points, spin-polarised, 7 steps): 22 s on 4 vCPUs (AMD EPYC).", "r²SCAN+U relaxation, 17 runs (spin-polarised): from 15 s (4 atoms, 720 k-points, 10 steps) to 3.7 min (16 atoms, 1,176 k-points, 7 steps) on 16 vCPUs, summing to 18 min.", "r²SCAN+U single point with band energies (8 atoms, 3,136 k-points, bands at 1,099 k-points, spin-polarised): 99 s on 16 vCPUs (AMD EPYC).", "Together these used 7.2 vCPU-hours."]}}